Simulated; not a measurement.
{"formula": "Mo4Fe3", "space_group": "P6/mmm", "property": "orbital make-up of the electronic states", "method": {"name": "r²SCAN, with Löwdin's projections of the states", "program": "our DFT code", "known_error": "In our tests on 61 crystals, our DFT code and VASP agreed within 0.05 eV on a centre and 1 point on a share nine times in ten, but another choice of orbitals often changes a share by 10 to 60% of itself, and typically moves a centre by 0.1 eV, or by 0.3 for an early metal's d and 0.7 for a metal's p."}, "notes": ["Our DFT code projects the states on free atoms' orbitals, made orthogonal by Löwdin's method, and our own script averages over energy, so counts and shares are approximate.", "A shell's centre is the mean energy of the middle 80% of its filled states, over all its element's atoms, and its marks are the means around their 10% and 90% points. Its count includes its share of the bonds, so a formally empty shell has one too.", "Energies are from the Fermi level, and states are counted down to −12 eV, or −17 for Mo 4d. A shell may have gaps between its marks, so its centre is a mean and needn't be a level. Weight in a distant band can pull a mark far out, and the centre too.", "Densities of states are of both spins, and are converged to about 5%, except beside narrow peaks and in dips. Those at the Fermi level are averaged over about 0.1 eV, so beside a steep edge they take in its tail.", "The rest of the states lies in shells that aren't named, such as most elements' outer s, or in no orbital, as between the atoms. Most metals' empty p shells aren't projected on, so their neighbours' counts and shares take in part of that weight.", "The remaining notes are on the crystal's structure and ground state.", "r²SCAN puts the magnetic metals Cr, Fe and Co too low in energy beside many of their compounds, so one that has been made can seem unstable, most of all where that element is among its competing phases.", "r²SCAN can give a metal moments that are too large, or that the real one lacks, and can choose the wrong order."], "structure": {"cell": {"a": 4.788, "c": 4.855}, "sites": [["Mo", "2c", "1/3", "2/3", 0], ["Mo", "2e", 0, 0, 0.2415], ["Fe", "3g", 0.5, 0, 0.5]], "relaxed_in": "r²SCAN", "starting_structure": "a calculated one from the Alexandria database"}, "values": {"filled_shells": {"Mo 4d": {"electrons_per_atom": 5.3, "centre_eV": -2.67, "lower_mark_eV": -4.8, "upper_mark_eV": -0.6}, "Fe 3d": {"electrons_per_atom": 6.7, "centre_eV": -2.7, "lower_mark_eV": -4.7, "upper_mark_eV": -0.8}}, "states_at_the_fermi_level_per_eV_per_atom": 0.95, "mean_states_per_eV_per_atom_in_ranges_from_the_fermi_level": {"−1.5 to 0 eV": 1.02, "−0.3 to 0 eV": 0.88, "0 to 0.3 eV": 0.82, "0 to 1.5 eV": 0.95}, "shares_at_the_fermi_level_percent": {"Mo 4d": 54, "Fe 3d": 38, "the rest": 8}, "states_at_the_fermi_level_per_eV_per_atom_of_its_element": {"Mo 4d": 0.89, "Fe 3d": 0.84}}, "ground_state": {"method": "r²SCAN", "program": "our DFT code", "energy_above_hull_meV_per_atom": 137, "magnetic_order": "antiferromagnetic"}, "notes_on_the_results": {"notes": ["Within 1.5 eV of the Fermi level the density of states, per eV and atom and averaged over about 0.1 eV, is highest (1.81) at −1.40 eV. Within 1.5 eV of the Fermi level it is lowest (0.66) at −1.05 eV."]}, "run_times": {"this_property": ["Our DFT code, r²SCAN single point with density of states (14 atoms, 324 k-points, 1,792-point k-mesh for the density of states, spin-polarised): 34 s on 16 vCPUs (AMD EPYC)."]}}